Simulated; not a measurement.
{"formula": "LiLuF4", "space_group": "I4_1/a", "property": "elastic stiffness", "method": {"name": "r²SCAN, from the stresses under strains of about 1% with the atoms relaxed, at 0 K", "program": "dft", "known_error": "In our tests of r²SCAN on semiconductors and insulators without moments, the bulk modulus was typically 6% from the measured one (167 crystals), and the shear modulus 4%, mostly too high (57)."}, "notes": ["The constants are the independent ones, in Voigt's notation, with x along a and y in the plane of a and b.", "The first three moduli are a polycrystal's, as Hill's means of Reuss's and Voigt's bounds, and they give the sound speeds and the Debye temperature. The hydrostatic bulk modulus is a single crystal's, in the limit of zero pressure. The minimum conductivity is Cahill's estimate of what vibrations alone would carry in the same solid fully disordered, at high temperature, and isn't the crystal's.", "An elastically stable crystal can still have unstable vibrations.", "The remaining notes are on the crystal's structure and ground state.", "r²SCAN puts Lu's filled 4f levels above fluorine's 2p band, so a fluoride's gap can be too narrow in r²SCAN. In our tests two Lu fluorides' gaps lay 1.2 to 1.3 eV under those with Y in place of Lu, against 0.2 to 0.3 in HSE06.", "The gap of a halide in r²SCAN is typically 25 to 35% too narrow, by our tests."], "structure": {"origin_choice": 2, "cell": {"a": 5.11, "c": 10.511}, "sites": [["Li", "4a", 0, 0.25, 0.125], ["Lu", "4b", 0, 0.25, 0.625], ["F", "16f", 0.1665, 0.033, 0.7942]], "relaxed_in": "r²SCAN", "starting_structure": "a calculated one from the Materials Project"}, "values": {"bulk_modulus_GPa": 93.3, "shear_modulus_GPa": 35.7, "young_modulus_GPa": 95.0, "poisson_ratio": 0.33, "elastically_stable": true, "elastic_constants_GPa": {"C11": 138, "C12": 59.2, "C13": 68.1, "C33": 182, "C44": 42.9, "C66": 22.2, "C16": 13.0}, "density_g_per_cm3": 6.24, "hydrostatic_bulk_modulus_GPa": 92.2, "bulk_modulus_bounds_GPa": [92.2, 94.4], "shear_modulus_bounds_GPa": [32.3, 39.1], "universal_anisotropy_index": 1.1, "bulk_over_shear_modulus": 2.61, "young_moduli_along_x_y_z_GPa": [88.6, 88.6, 135], "linear_compressibilities_along_x_y_z_per_TPa": [4.28, 4.28, 2.28], "longitudinal_sound_speed_km_per_s": 4.75, "transverse_sound_speed_km_per_s": 2.39, "mean_sound_speed_km_per_s": 2.68, "debye_temperature_K": 354, "minimum_lattice_thermal_conductivity_W_per_m_K": 1.0}, "measured": ["Measured: bulk modulus 85 GPa (scheelite, 298 K, Birch-Murnaghan fit, synchrotron powder XRD).", "Measured: density 6.15 g/cm³.", "Measured: density 6.186 g/cm³ (scheelite, 300 K)."], "ground_state": {"method": "r²SCAN", "program": "dft", "energy_above_hull_meV_per_atom": 0, "magnetic_order": "none"}, "notes_on_the_results": {"notes": ["The remaining notes are on the crystal's structure and ground state.", "The crystal's relaxation began in space group C2/c with 12 atoms in the primitive cell, and ended within 0.03 Å of the higher symmetry of space group I4_1/a."]}, "run_times": {"this_property": ["r²SCAN relaxation in a fixed cell for the elastic constants, 4 runs (12 atoms, 128 k-points): from 12 s (5 steps) to 16 s (4 steps) on 16 vCPUs (AMD EPYC), summing to 54 s.", "r²SCAN relaxation in a fixed cell for the elastic constants (12 atoms, 128 k-points, 1 step): 9 s on 4 vCPUs (AMD EPYC).", "Together these used 15 vCPU-minutes."]}}